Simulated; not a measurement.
{"formula": "La5Au2Sn", "space_group": "I4/mcm", "property": "orbital make-up of the electronic states", "method": {"name": "r²SCAN, with Löwdin's projections of the states", "program": "our DFT code", "known_error": "In our tests on 61 crystals, our DFT code and VASP agreed within 0.05 eV on a centre and 1 point on a share nine times in ten, but another choice of orbitals often changes a share by 10 to 60% of itself, and typically moves a centre by 0.1 eV, or by 0.3 for an early metal's d and 0.7 for a metal's p."}, "notes": ["Our DFT code projects the states on free atoms' orbitals, made orthogonal by Löwdin's method, and our own script averages over energy, so counts and shares are approximate.", "A shell's centre is the mean energy of the middle 80% of its filled states, over all its element's atoms, and its marks are the means around their 10% and 90% points. Its count includes its share of the bonds, so a formally empty shell has one too.", "Energies are from the Fermi level, and states are counted down to −12 eV, or −17 for La 5d, Sn 5s and Sn 5p. A shell may have gaps between its marks, so its centre is a mean and needn't be a level. Weight in a distant band can pull a mark far out, and the centre too.", "Densities of states are of both spins, and are converged to about 5%, except beside narrow peaks and in dips. Those at the Fermi level are averaged over about 0.1 eV, so beside a steep edge they take in its tail.", "The rest of the states lies in shells that aren't named, such as most elements' outer s, or in no orbital, as between the atoms. Most metals' empty p shells aren't projected on, so their neighbours' counts and shares take in part of that weight.", "The d shell of La is wide enough to take in part of the neighbours' states, so its weight in the filled states and at the Fermi level can be too high.", "The f shell of La is empty in the free atom, so its count is mixed in from other states, and its weight in the filled states and at the Fermi level depends much on the projection.", "These states are calculated without spin–orbit coupling, which would split Au 5d and Sn 5p."], "caution": "The crystal's structure or ground state is in some doubt; see the notes after the results.", "values": {"filled_shells": {"La 5d": {"electrons_per_atom": 2.2, "centre_eV": -1.65, "lower_mark_eV": -5.2, "upper_mark_eV": -0.2}, "La 4f": {"electrons_per_atom": 0.1, "centre_eV": -1.42, "lower_mark_eV": -5.0, "upper_mark_eV": -0.1}, "Au 5d": {"electrons_per_atom": 9.5, "centre_eV": -5.01, "lower_mark_eV": -5.4, "upper_mark_eV": -4.6}, "Sn 5s": {"electrons_per_atom": 1.4, "centre_eV": -7.13, "lower_mark_eV": -7.3, "upper_mark_eV": -6.2}, "Sn 5p": {"electrons_per_atom": 3.0, "centre_eV": -1.78, "lower_mark_eV": -2.4, "upper_mark_eV": -0.7}}, "states_at_the_fermi_level_per_eV_per_atom": 0.85, "mean_states_per_eV_per_atom_in_ranges_from_the_fermi_level": {"−1.5 to 0 eV": 0.77, "−0.3 to 0 eV": 0.85, "0 to 0.3 eV": 1.05, "0 to 1.5 eV": 1.47}, "shares_at_the_fermi_level_percent": {"La 5d": 70, "La 4f": 8, "Sn 5p": 4, "Au 5d": 2, "the rest": 15}, "states_at_the_fermi_level_per_eV_per_atom_of_its_element": {"La 5d": 0.96, "La 4f": 0.11, "Au 5d": 0.071, "Sn 5s": 0.034, "Sn 5p": 0.26}}, "structure": {"cell": {"a": 8.451, "c": 13.936}, "sites": [["La", "4c", 0, 0, 0], ["La", "16l", 0.1587, 0.6587, 0.1444], ["Au", "8h", 0.3655, 0.8655, 0], ["Sn", "4a", 0, 0, 0.25]], "relaxed_in": "r²SCAN", "starting_structure": "a calculated one from the Alexandria database"}, "ground_state": {"method": "r²SCAN", "program": "our DFT code", "energy_above_hull_meV_per_atom": 14, "magnetic_order": "ferromagnetic"}, "notes_on_the_results": {"notes": ["Within 1.5 eV of the Fermi level the density of states, per eV and atom and averaged over about 0.1 eV, is highest (2.67) at the upper end of that range. Within 1.5 eV of the Fermi level it is lowest (0.31) at −1.45 eV.", "The remaining notes are on the crystal's structure and ground state.", "DFT often gives a metal weak moments that the real one lacks, so this one's may not be real."]}, "run_times": {"this_property": ["Our DFT code, r²SCAN single point with density of states (16 atoms, 5×5×5 k-mesh, 10×10×10 k-mesh for the density of states, spin-polarised): 97 s on 16 vCPUs (AMD EPYC)."]}}